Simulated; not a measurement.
{"formula": "V8C2N", "space_group": "C2/m", "property": "relaxed structure and formation energy", "method": {"name": "r²SCAN", "program": "dft", "known_error": "On alloys and other crystals with few anions or none in our tests, it missed measured formation enthalpies by 0.05 eV per atom and volumes by 1.5% on average. Its competing phases and elements may have used any of our builds. Put on one zero, their energies agreed within 0.13 meV per atom in nine of ten, but about one magnetic run in fifty ended in another state."}, "notes": ["A learned potential took the relaxation's first steps, and DFT finished it. No distortion of lower symmetry was looked for, except any that an order of spins or orbitals brings, so the crystal may be unstable against one.", "The hull is built from a list of measured and predicted phases of these elements, in the same method. Most of those were relaxed by a learned potential and then loosely by DFT, which in a few left the potential's cell as it was.", "In our tests the cohesive energies of 22 transition metals missed by 0.4 eV per atom on average, and a compound carries its elements' errors in proportion.", "The states at the Fermi level are averaged over about 0.1 eV.", "A label such as V1 counts that element's sites, in the structure's order.", "The formation energy is relative to bcc V, graphite and N₂ molecules.", "Our list of phases has no other structure of this formula, so none was compared."], "values": {"formation_energy_eV_per_atom": -0.554, "energy_above_hull_meV_per_atom": 66, "cohesive_energy_eV_per_atom": 5.77, "band_gap_eV": 0.0, "states_at_fermi_level_per_eV_per_atom": 0.58, "unenhanced_sommerfeld_coefficient_mJ_per_K2_per_mol_of_atoms": 1.37, "density_g_per_cm3": 5.93, "volume_Å3_per_atom": 11.34, "magnetic_order": "none", "dimensions_of_bonding": 3, "is_polar": false, "nearest_neighbours_Å": {"V–N": 1.9, "V–C": 1.96}, "neighbours": {"V1": "1 N at 1.90 Å, 1 C at 1.98 Å (N–V–C 137°) and 11 V at 2.45 to 3.27 Å", "V2": "3 C (1 at 2.01, 1 at 2.11 and 1 at 2.12 Å) and 12 V at 2.76 to 2.95 Å", "V3": "1 C at 1.96 Å, 1 N at 1.99 Å (C–V–N 135°) and 13 V at 2.45 to 3.21 Å", "C": "6 V at 1.96 to 2.12 Å [CV₆ octahedron]", "N": "6 V (2 at 1.90 and 4 at 1.99 Å) [NV₆ octahedron, angles 87 to 93°]"}, "lowest_mixture_of_other_formulas": [{"formula": "V4CN", "space_group": "P2_1/c", "share_of_atoms": 0.364, "formation_energy_eV_per_atom": -0.842, "structure_is_by_analogy": true}, {"formula": "V2C", "space_group": "Pnma", "share_of_atoms": 0.364, "formation_energy_eV_per_atom": -0.572, "structure_is_by_analogy": true}, {"formula": "V8N", "space_group": "P4_2/mnm", "share_of_atoms": 0.273, "formation_energy_eV_per_atom": -0.387, "structure_is_from": "the Materials Project"}], "energy_above_that_mixture_meV_per_atom": 66}, "structure": {"cell": {"a": 8.829, "b": 6.693, "c": 4.228, "beta": 92.52}, "sites": [["V", "4i", 0.1595, 0, 0.7127], ["V", "4i", 0.3883, 0, 0.2421], ["V", "8j", 0.1181, 0.2077, 0.2405], ["C", "4i", 0.3842, 0, 0.74], ["N", "2a", 0, 0, 0]], "relaxed_in": "r²SCAN", "before_relaxation": {"source": "a calculated one from the Alexandria database", "space_group": "C2/m", "cell": {"a": 8.871, "b": 6.757, "c": 4.245, "beta": 92.7}, "sites": [["V", "4i", 0.1597, 0, 0.7129], ["V", "4i", 0.3888, 0, 0.2424], ["V", "8j", 0.118, 0.2082, 0.2405], ["C", "4i", 0.3842, 0, 0.7403], ["N", "2a", 0, 0, 0]]}}, "notes_on_the_results": {"notes": ["Through their 1 C and 1 N, V1 and V3 each share corners with 10 V (V–N/C–V 87 to 180°). Through its 3 C, V2 shares edges with 2 V, and corners with 11 V (V–C–V 88 to 179°).", "The V₂C in the mixture lies 9 meV per atom below a measured form, which is in space group Pbcn (COD 1533881).", "No lower state came from starting with parallel or opposed spins."]}, "run_times": {"relaxation_and_ground_state": ["The learned potential PET-OMat, first guess at the structure, which DFT may not use (11 atoms): 9 s on 4 vCPUs (AMD EPYC).", "r²SCAN single point, 3 runs (11 atoms): from 11 s to 16 s (both of those: 288 k-points, light settings) on 4 vCPUs (AMD EPYC), summing to 43 s.", "r²SCAN single point, 15 runs: from 7 s (11 atoms, 288 k-points, spin-polarised, light settings) to 23 s (22 atoms, 144 k-points, spin-polarised, light settings) on 16 vCPUs (AMD EPYC), summing to 3.2 min.", "r²SCAN relaxation (11 atoms, 336 k-points, 7 steps): 12 s on 16 vCPUs (AMD EPYC).", "r²SCAN single point with band energies (11 atoms, 360 k-points, bands at 468 k-points): 17 s on 16 vCPUs (AMD EPYC).", "Together these used 63 vCPU-minutes."]}}